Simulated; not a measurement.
{"formula": "HgRh2Se4", "space_group": "Fd-3m", "property": "point defect", "of": {"defect": "Rh vacancy"}, "method": {"name": "HSE06 supercell at one k-point, with the atoms held where r²SCAN left them after a search in PBEsol, and corrected for its size", "program": "VASP 6.6.1, with our DFT code for the band gap and the permittivities, our DFT code for the step to the valence-band top, and pydefect 0.10.1 for the correction", "known_error": "This sort of defect wasn't checked systematically, but donors' levels deeper than 0.1 eV were 0.3 eV from measured ones on average, and anion vacancies' 0.5 eV. Any check of this hybrid's levels against measurement, here or in the notes, used r²SCAN's step from the supercell's highest filled level to the valence-band top. None was repeated with the hybrid's own step, which is used here. That step is calculated in our DFT code, and is taken to be the same in VASP."}, "notes": ["Charges from +1 to −3 were calculated, in a supercell of 56 atoms whose images lie 10.7 Å apart. There, at one mean-value k-point, away from Γ, VASP relaxed 20 defect structures with PBEsol, and then, with r²SCAN, the best at each charge that the defect held. A relaxation stops, often at its first step in the second functional, once it is predicted to gain under 4 meV more in the first or 8 meV in the second, and that gain is counted. One that runs out of steps may have up to 50 meV left. The size correction (after Kumagai and Oba) uses a static permittivity of 19.0, from our DFT code's perturbation theory with r²SCAN. That functional gives this crystal a direct gap of only 0.50 eV, so the permittivity is a rough one, from a coarse k-mesh that avoids the points of high symmetry."], "caution": "Some of these results are doubtful; see the notes after them.", "values": {"host_band_gap_eV": 0.95, "stable_charges": [1, -1, -2, -3], "further_charges_may_be_stable": true, "transition_levels": [{"charges": "+1/-1", "above_valence_band_eV": 0.34, "below_conduction_band_eV": 0.61}, {"charges": "-1/-2", "above_valence_band_eV": 0.57, "below_conduction_band_eV": 0.38}, {"charges": "-2/-3", "above_valence_band_eV": 0.73, "below_conduction_band_eV": 0.22}]}, "structure": {"origin_choice": 2, "cell": {"a": 10.717}, "sites": [["Hg", "8a", 0.125, 0.125, 0.125], ["Rh", "16d", 0.5, 0.5, 0.5], ["Se", "32e", 0.268, 0.268, 0.268]], "relaxed_in": "r²SCAN", "starting_structure": "a calculated one, made by putting other elements into a structure from the Materials Project or the Crystallography Open Database and relaxing it with the learned potential PET-OMat"}, "ground_state": {"method": "r²SCAN", "program": "our DFT code", "energy_above_hull_meV_per_atom": 2, "magnetic_order": "none"}, "notes_on_the_results": {"notes": ["VASP then ran HSE06 on five of the defect's structures and on the perfect cell, with the atoms held. Those are the states that were stable in r²SCAN or might become so, and the hybrid hasn't tested any other charge. The valence-band top is the perfect cell's highest level, moved by HSE06's own step from its k-point to the true top, and the gap of 1.0 eV is HSE06's by our DFT code. These values leave out spin–orbit coupling, which narrows the ground state's gap by 0.09 eV. The step from the perfect cell's highest filled level to the valence-band top is 0.05 eV, by two HSE06 runs in our DFT code on r²SCAN's structures: the perfect supercell at its one k-point, and the crystal's own cell on a k-mesh. Having only one k-point shifts that level, usually downwards through the exact exchange, and counting the step from it cancels that error.", "A hybrid can put a charge's structures and spins in another order than r²SCAN does, and tends to favour bonds between anions. So any other one that r²SCAN had relaxed was to be repeated too, if by r²SCAN's differences of energy it would come within 0.2 eV of being stable in HSE06, or within 0.8 eV where it has more such bonds than r²SCAN's choice. That added one run, at a charge of 0, but that changes none of the stable states.", "As the Fermi level rises through the gap, the defect's charge goes from +1 to −1, then −2, then −3. (+1/−1) lies 0.34 eV above the valence-band top and 0.61 eV below the conduction-band bottom. It takes more than one electron at once, but there the charge 0 lies 0.05 eV higher, so near that a negative U isn't shown. (−1/−2) lies 0.57 eV above the valence-band top and 0.38 eV below the conduction-band bottom. (−2/−3) lies 0.73 eV above the valence-band top and 0.22 eV below the conduction-band bottom.", "At a charge of −3, its 6 nearest Se (at first 2.50 Å away) move about 0.05 Å inwards. At a charge of −2, with one unpaired electron and 56% of the atoms' spin on six Se, its 6 nearest Se (at first 2.50 Å away) move about 0.05 Å inwards. At a charge of −1, its 6 nearest Se (at first 2.50 Å away) move about 0.05 Å inwards. At a charge of +1, one Se atom nearby moves 2.3 Å, into the empty site, and then has 5 Se at 2.60 to 2.82 Å.", "At a charge of −1 or above, the vacancy's holes can bond the anions around it in many ways. So further starting structures brought those anions together, or moved one towards the empty site. The most promising new structures, if any, were also relaxed in r²SCAN, and count where it finds them clearly lower. A still lower one isn't ruled out. That near the conduction-band bottom, and at so high a charge, (−2/−3) may not lie in the gap at all, given the error of the correction for the cell's size. Not every starting structure settled in the search for a distortion that traps a hole at a charge of −3, so a lower state at a charge of −2 may have been missed.", "At a charge of +1 it has in effect become Se on Rh's site beside a vacancy of Se. No barrier to that change was calculated, so a plain vacancy may persist, with other levels. Only the nearest neighbours are listed, so longer bonds may be left out.", "The charge −2 is stable by only 0.08 eV, which is within this method's error, so it may not be stable at all.", "The remaining notes are on the crystal's structure and ground state.", "In r²SCAN, a gap as narrow as this crystal's is often half the real one, or less."]}, "run_times": {"this_property": ["Our DFT code, r²SCAN single point (14 atoms, 3×3×3 k-mesh): 9 s on 4 vCPUs (Intel Xeon).", "Our DFT code, HSE06 single point with band energies (14 atoms, 4×4×4 k-mesh, bands at 2 k-points): 2.0 min on 16 vCPUs (Intel Xeon).", "Our DFT code, HSE06 single point (14 atoms, 4×4×4 k-mesh): 22 s on 16 vCPUs (AMD EPYC).", "Our DFT code, r²SCAN single point with band energies (14 atoms, 4×4×4 k-mesh, bands at 4 k-points): 17 s on 4 vCPUs (Intel Xeon).", "Our DFT code, r²SCAN DFPT permittivity and Born charges with their ground state (14 atoms, 3×3×3 k-mesh): 8.6 min on 4 vCPUs (Intel Xeon).", "Our DFT code, r²SCAN DFPT Γ-point phonons with their ground state (14 atoms, 3×3×3 k-mesh): 14 min on 16 vCPUs (Intel Xeon).", "pydefect, finite-size charge corrections, 27 runs: 2 to 3 s each on 4 vCPUs, summing to 68 s.", "Our DFT code, HSE06 single point of the perfect supercell for the step to the valence-band top (56 atoms, 1 k-point): 50 s on 16 vCPUs (Intel Xeon).", "Our DFT code, HSE06 single point with band edges for the step to the valence-band top (14 atoms, 80 k-points): 1.8 min on 16 vCPUs (Intel Xeon).", "Its runs, timed or not, include those on the perfect crystal, and the semilocal search for the defect's structures."]}}